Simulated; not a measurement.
{"formula": "RhZn6", "space_group": "Cmmm", "property": "electric field gradients and quadrupole couplings", "method": {"name": "r²SCAN", "program": "dft", "known_error": "In our tests on 74 crystals, 83 quadrupole couplings of various elements lay typically 10% from the measured ones, and within 25% four times in five, though small ones can be far off."}, "notes": ["The gradients are for atoms at rest. Vzz is the tensor's principal value of largest size. A coupling is the size of eQVzz/h, for the isotope's tabulated quadrupole moment Q (Stone, IAEA, INDC(NDS)-0833, 2021). A site's number counts its element's sites in the structure's order."], "caution": "Some of these results are doubtful; see the notes after them.", "structure": {"cell": {"a": 6.524, "b": 7.987, "c": 3.962}, "sites": [["Rh", "2a", 0, 0, 0], ["Zn", "4e", 0.25, 0.25, 0], ["Zn", "4h", 0.3, 0, 0.5], ["Zn", "4j", 0, 0.2139, 0.5]], "relaxed_in": "r²SCAN", "starting_structure": "a calculated one, made by putting other elements into a structure from the Materials Project or the Crystallography Open Database and relaxing it with the learned potential PET-OMat"}, "values": {"sites": {"Rh": {"Vzz_1e21_V_per_m2": 5.13, "asymmetry": 0.12}, "Zn1": {"Vzz_1e21_V_per_m2": -10.0, "asymmetry": 0.61, "Vzz_axis": "towards a neighbouring Rh", "isotope": "67Zn", "quadrupole_coupling_size_MHz": 29.6, "highest_NQR_line_MHz": 8.35}, "Zn2": {"Vzz_1e21_V_per_m2": -2.81, "asymmetry": 0.12, "Vzz_axis": "along a (towards a neighbouring Zn)", "isotope": "67Zn", "quadrupole_coupling_size_MHz": 8.3, "highest_NQR_line_MHz": 2.48}, "Zn3": {"Vzz_1e21_V_per_m2": 4.44, "asymmetry": 0.33, "Vzz_axis": "along a", "isotope": "67Zn", "quadrupole_coupling_size_MHz": 13.1, "highest_NQR_line_MHz": 3.85}}}, "ground_state": {"method": "r²SCAN", "program": "dft", "energy_above_hull_meV_per_atom": 40, "magnetic_order": "none"}, "notes_on_the_results": {"notes": ["At Rh, a coarser mesh of k-points may change the gradient by up to a quarter, or by 0.04 × 10²¹ V/m² where it is small."]}, "run_times": {"this_property": ["r²SCAN single point with electric field gradients, 2 runs (7 atoms): 9 s (1,800 k-points) and 24 s (4,096 k-points) on 16 vCPUs (AMD EPYC)."]}}